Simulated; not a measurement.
{"formula": "Na2Pb3UTe6", "space_group": "C2/m", "property": "relaxed structure and formation energy", "method": {"name": "r²SCAN+rVV10", "program": "dft", "known_error": "On compounds of Pa to Cm in our tests, with or without rVV10, it missed over 50 measured formation enthalpies by 0.07 to 0.08 eV per atom and 147 volumes by 2.2% on average. Its competing phases and elements may have used any of our builds. Put on one zero, their energies agreed within 0.13 meV per atom in nine of ten, but about one magnetic run in fifty ended in another state."}, "notes": ["A learned potential took the relaxation's first steps, and DFT finished it. No distortion of lower symmetry was looked for, except any that an order of spins or orbitals brings, so the crystal may be unstable against one.", "The values with spin–orbit coupling rest on a further run, with no atom moved and the spins started along c. All the others leave it out. With Pa to Cm we haven't tested the coupling's effect on the formation energy against measurement, and it can differ much between functionals and between programs.", "The hull is built from a list of measured and predicted phases of these elements, in the same method. Most of those were relaxed by a learned potential and then loosely by DFT, which in a few left the potential's cell as it was.", "In our tests the cohesive energies of Th to Cm missed by up to 1 eV per atom.", "Without spin–orbit coupling, which lowers free atoms of Tl, Pb, Bi and Po, the cohesive energy is too high.", "A label such as Pb1 counts that element's sites, in the structure's order.", "The formation energy is relative to bcc Na, fcc Pb, α-U and trigonal Te.", "Our list of phases has no other structure of this formula, so none was compared.", "A partly filled 5f shell has several states in r²SCAN, and a calculation can end in one that is up to 0.1 eV per atom above the lowest, with another gap and another ranking of the magnetic orders.", "The moments on uranium are the spins alone, without the orbital moment, which opposes the spin and is usually as large or larger. The real moments on uranium, and their order, may be quite different, or they may vanish.", "Uranium has no stable isotope, so this crystal is radioactive.", "Its gap is called direct or indirect in the zone of the magnetic cell, which is twice as large as the crystal's primitive cell and folds its bands.", "With moments on an open 5f shell, the gap in r²SCAN+rVV10 was typically one to two thirds of HSE06's in our tests, both without spin–orbit coupling, which may narrow them.", "r²SCAN+rVV10 can choose the wrong magnetic order, or give one to a crystal that really has none."], "caution": "Some of these results are doubtful; see the notes after them.", "structure": {"cell": {"a": 7.847, "b": 13.521, "c": 7.936, "beta": 109.09}, "sites": [["Na", "4g", 0, 0.1672, 0], ["Pb", "2c", 0, 0, 0.5], ["Pb", "4h", 0, 0.3364, 0.5], ["U", "2b", 0, 0.5, 0], ["Te", "4i", 0.261, 0, 0.2479], ["Te", "8j", 0.2388, 0.3409, 0.2373]], "relaxed_in": "r²SCAN+rVV10", "before_relaxation": {"source": "a calculated one from the Alexandria database", "space_group": "C2/m", "cell": {"a": 7.945, "b": 13.689, "c": 7.969, "beta": 109.08}, "sites": [["Na", "4g", 0, 0.1675, 0], ["Pb", "2c", 0, 0, 0.5], ["Pb", "4h", 0, 0.3365, 0.5], ["U", "2b", 0, 0.5, 0], ["Te", "4i", 0.264, 0, 0.2469], ["Te", "8j", 0.2373, 0.3424, 0.2362]]}}, "values": {"formation_energy_eV_per_atom": -0.793, "energy_above_hull_meV_per_atom": 13, "cohesive_energy_eV_per_atom": 3.51, "band_gap_eV": 0.58, "gap_is_direct": false, "least_direct_gap_eV": 0.75, "density_g_per_cm3": 6.98, "volume_Å3_per_atom": 33.15, "magnetic_order": "antiferromagnetic", "kind_of_order_is_decided_in_this_method": true, "net_moment_μB_per_formula_unit": 0.0, "formation_energy_with_spin_orbit_eV_per_atom": -0.743, "band_gap_with_spin_orbit_eV": 0.52, "dimensions_of_bonding": 3, "is_polar": false, "nearest_neighbours_Å": {"U–Te": 3.06, "Pb–Te": 3.16, "Na–Te": 3.2}, "neighbours": {"Na": "6 Te (2 at 3.20, 2 at 3.21 and 2 at 3.25 Å) [NaTe₆ octahedron, angles 86 to 92°]", "Pb1": "6 Te (4 at 3.22 and 2 at 3.30 Å) [PbTe₆ octahedron, angles 84 to 96°]", "Pb2": "6 Te (2 at 3.16, 2 at 3.23 and 2 at 3.39 Å) [PbTe₆ octahedron, angles 86 to 93°]", "U": "6 Te (4 at 3.06 and 2 at 3.13 Å) [UTe₆ octahedron]", "Te1": "1 U at 3.13 Å, 3 Pb (2 at 3.16 and 1 at 3.30 Å) and 2 Na at 3.25 Å", "Te2": "1 U at 3.06 Å, 2 Na at 3.20 and 3.21 Å and 3 Pb (1 at 3.22, 1 at 3.23 and 1 at 3.39 Å)"}, "lowest_mixture_of_other_formulas": [{"formula": "PbTe", "space_group": "Fm-3m", "share_of_atoms": 0.5, "formation_energy_eV_per_atom": -0.489, "structure_is_from": "the Materials Project"}, {"formula": "Na2UTe3", "space_group": "C2/m", "share_of_atoms": 0.5, "formation_energy_eV_per_atom": -1.124, "structure_is_by_analogy": true}], "energy_above_that_mixture_meV_per_atom": 13}, "notes_on_the_results": {"notes": ["Through its 6 Te, Na shares edges with 3 Na, 6 Pb and 3 U, and corners with 6 Pb. Through its 6 Te, each Pb shares edges with 4 Na, 6 Pb and 2 U, and corners with 4 Na and 2 U. Through its 6 Te, U shares edges with 6 Na and 6 Pb, and corners with 6 Pb.", "The spins lie 7.8 Å or more apart and hardly couple, so they would be paramagnetic at all but the lowest temperatures.", "Spin–orbit coupling changes the gap by at most a third, and on average narrows the direct gaps by under a third of the least one, so the bands are taken not to be inverted by it. Its band edges weren't searched for again with spin–orbit coupling, so its gap with that may be too wide."]}, "run_times": {"relaxation_and_ground_state": ["The learned potential PET-OMat, first guess at the structure, which DFT may not use (12 atoms): 6 s on 4 vCPUs (AMD EPYC).", "r²SCAN+rVV10 single point, 3 runs (12 atoms, spin-polarised): from 29 s (32 k-points, light settings) to 52 s (3×3×3 k-mesh) on 4 vCPUs (Intel Xeon), summing to 2.1 min.", "r²SCAN+rVV10 single point, 12 runs (spin-polarised): from 10 s (12 atoms, 42 k-points, light settings) to 54 s (24 atoms, 72 k-points) on 16 vCPUs (Intel Xeon), summing to 4.6 min.", "r²SCAN+rVV10 relaxation, with its SCF unconverged (12 atoms, 60 k-points, spin-polarised): 2.5 min on 16 vCPUs (Intel Xeon).", "r²SCAN+rVV10 relaxation (12 atoms, 60 k-points, spin-polarised, 5 steps): 16 min on 16 vCPUs (Intel Xeon).", "r²SCAN+rVV10 single point (12 atoms, 32 k-points, light settings): 53 s on 4 vCPUs (Intel Xeon).", "r²SCAN+rVV10 single point with band energies, 3 runs (24 atoms, spin-polarised): from 35 s (16 k-points, bands at 11 k-points) to 4.5 min (72 k-points, bands at 68 k-points) on 16 vCPUs (Intel Xeon), summing to 6.5 min.", "r²SCAN+rVV10+SOC single point with band energies (24 atoms, 16 k-points, bands at 11 k-points): 3.7 min on 16 vCPUs (Intel Xeon).", "Together these used 9.0 vCPU-hours."]}}